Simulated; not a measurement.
{"formula": "FeSn", "space_group": "P6/mmm", "property": "magnetocrystalline anisotropy and orbital moments", "method": {"name": "r²SCAN with spin–orbit coupling, in the projected form, by second variation, summed by tetrahedra, without the spins' canting", "program": "dft", "known_error": "On 20 ferromagnetic metals in our tests, given their measured structures and orders, it had the measured easy direction for 16 and the anisotropy constant within a factor of two for 10, but another order can reverse its sign. r²SCAN has no unique form for spins that can tilt. On 60 random magnets with small cells, in the DFT code but with smearing, older PAW data and coarser k-meshes, the spin–orbit part in its multicollinear form, which we trust less, differed from the projected form's by a median of 21%, and had the other sign for 6."}, "notes": ["The anisotropy is for 0 K, and includes the dipolar energy. We haven't tested the orbital moments against measurements.", "An element's sites are numbered as they come in the structure.", "The remaining notes are on the crystal's structure and ground state.", "r²SCAN puts the magnetic metals Cr, Fe and Co too low in energy beside many of their compounds, so one that has been made can seem unstable, most of all where that element is among its competing phases. r²SCAN puts grey tin, the reference for Sn, about 0.1 eV per atom too far below white tin, the metal (against the real difference in Mehl et al., arXiv:2010.07168). So a metal's formation energy can be about 0.1 eV too high for each Sn atom, as our fit to measured intermetallics also finds, with a wide scatter. That changes its energy above the hull only where elemental Sn is a competing phase.", "r²SCAN can give a metal moments that are too large, or that the real one lacks, and can choose the wrong order."], "structure": {"cell": {"a": 5.31, "c": 4.515}, "sites": [["Fe", "3f", 0.5, 0, 0], ["Sn", "1a", 0, 0, 0], ["Sn", "2d", "1/3", "2/3", 0.5]], "relaxed_in": "r²SCAN", "starting_structure": "a measured one from the Crystallography Open Database"}, "values": {"anisotropy_constant_MJ_per_m3": -0.57, "anisotropy_energy_meV_per_magnetic_atom": -0.13, "easy_plane_at_right_angles_to": "c", "direction_is_clear_of_the_k_point_error": true, "field_that_turns_it_out_of_the_plane_T": 1.9, "spin_magnetisation_T": 0.76, "orbital_moments_μB": {"spins along c": {"Fe": 0.07, "Sn1": 0.002, "Sn2": 0.004}, "spins along a": {"Fe": 0.069, "Sn1": 0.006, "Sn2": 0.0}}}, "measured": ["The measured direction of the moments is in the basal plane (quoted by Yao et al., arXiv:2504.12454, 2025).", "A measured direction is that of the real order, which may not be the calculated one, and can change with temperature."], "ground_state": {"method": "r²SCAN", "program": "dft", "energy_above_hull_meV_per_atom": 69, "magnetic_order": "ferromagnetic"}, "notes_on_the_results": {"notes": ["Spin–orbit coupling is added to the collinear state by second variation. In r²SCAN the spin moments within atomic spheres are Fe 2.62, Sn1 −0.09, Sn2 −0.05 μB.", "The spins lie in the plane at right angles to c. Along c they cost 0.132 meV per magnetic atom more, so K = −0.57 MJ/m³, to within about 0.08 from the k-points and how they are summed.", "In meV per magnetic atom, the energy along a less that along c is made of −0.087 from spin–orbit coupling in second variation with smearing, +0.002 from removing the smearing and −0.046 from the dipolar fields between the atoms (without a sample's shape). Half the change in each element's spin–orbit energy is Fe +0.139, Sn −0.224. That splits what two elements cause together equally between them, and would add up to the first part if second order were exact.", "Orbital moments are means over a site's atoms, projected on orthogonalised (Löwdin) atomic orbitals, in second variation, and positive where parallel to the atom's spin.", "As a magnet it has no easy axis, and so no magnetic hardness.", "The dipolar part is summed over the spin density of the run without spin–orbit coupling. It leaves out each atom's field on itself, taking an atom to be all the points that lie nearest to it. With touching spheres as the atoms, it would be −0.045 meV per magnetic atom, in place of −0.046.", "In its projected form, r²SCAN sees the spin density only along the direction that is being tested, so a tilt of the spins away from that direction has no exchange field. Symmetry lets the spins cant when they lie along some of these directions. The projected form leaves out the energy of that canting, which can exceed the whole anisotropy, and reverse its sign.", "The finest k-mesh has 10,584 points. The directions' energies are summed on it by tetrahedra, which have no smearing but converge more slowly with the k-mesh. The density, the spin and orbital moments and the elements' shares have a Gaussian smearing of 0.1 eV. The PAW data and the cutoff, of 561 eV, are the defaults of the DFT code."]}, "run_times": {"this_property": ["r²SCAN single point (6 atoms, 392 k-points, spin-polarised): 11 s on 4 vCPUs (Intel Xeon).", "NumPy and SciPy, dipolar sum over the spin density: 3 s on 4 vCPUs (Intel Xeon).", "r²SCAN single point with force-theorem magnetic anisotropy, continued from the converged state, 2 runs (6 atoms, 392 k-points, spin-polarised): 69 s (3,136-point k-mesh for the non-self-consistent bands) and 2.3 min (10,584-point k-mesh for the non-self-consistent bands) on 4 vCPUs (Intel Xeon).", "Together these used 15 vCPU-minutes."]}}